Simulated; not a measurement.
{"formula": "CuPN2", "space_group": "I-42d", "property": "refractive index and optical absorption", "method": {"name": "r²SCAN by independent particles, moved to HSE06's gap, without excitons, local fields, phonons or spin–orbit coupling", "program": "dft", "known_error": "In our tests on 54 crystals with direct gaps over 1.2 eV, it missed the refractive index measured below the gap by 3% on average, while Abbe numbers were about a quarter too high, and absorption near the edge was often only half the measured."}, "notes": ["The onsets share the error of HSE06's gap. In our tests on 80 compounds of Cu or Ag, HSE06 missed the measured gap by 0.35 eV on average, and was usually too narrow.", "The remaining notes are on the crystal's structure and ground state.", "The gap in r²SCAN is typically 20 to 30% too narrow, by our tests."], "structure": {"cell": {"a": 4.461, "c": 7.692}, "sites": [["Cu", "4a", 0, 0, 0], ["P", "4b", 0, 0, 0.5], ["N", "8d", 0.3341, 0.25, 0.125]], "relaxed_in": "r²SCAN", "starting_structure": "a calculated one from the Materials Project"}, "values": {"refractive_index_at_long_wavelengths": 2.32, "electronic_permittivity": 5.37, "refractive_index_at_589_nm": 2.38, "refractive_index_at_589_nm_by_polarisation": {"across c": 2.39, "along c": 2.37}, "birefringence_at_long_wavelengths": 0.019, "birefringence_at_589_nm": 0.022, "abbe_number": 28, "onset_of_direct_absorption_at_1_per_μm_eV": 3.84, "onset_above_band_gap_eV": 0.55, "onset_of_direct_absorption_at_10_per_μm_eV": 4.61, "direct_absorption_at_589_nm_per_μm": 0, "efficiency_of_an_ideal_solar_cell_0.5_μm_thick_by_direct_absorption_percent": 0.2}, "ground_state": {"method": "r²SCAN", "program": "dft", "energy_above_hull_meV_per_atom": 16, "magnetic_order": "none"}, "notes_on_the_results": {"notes": ["Every transition is moved up by 1.28 eV, which makes the least direct gap 3.66 eV, as in HSE06. The band gap in HSE06 is 3.29 eV, and without phonons nothing is absorbed between the two.", "The transition across r²SCAN's least direct gap, at Γ, is forbidden or nearly so: its Kane energy 2|p|²/m is under 0.01 eV. The first transition at that point whose mean Kane energy is 1 eV or more lies 0.11 eV higher.", "Some polarisation reaches 1 per μm at 3.80 eV, and at 4.24 eV all of them do, a spread of 0.44 eV. By axis, it is first reached at 3.80 eV across c and 4.24 eV along c.", "Up to 11 eV, the mean ε₂, smoothed, has peaks of 5.6 at 6.9 eV and 7.8 at 10.3 eV."]}, "run_times": {"this_property": ["HSE06 single point with band energies (8 atoms, 5×5×5 k-mesh, bands at 2 k-points): 40 s on 16 vCPUs (Intel Xeon).", "r²SCAN single point with independent-particle optics, 2 runs (8 atoms, 200 k-points): 7 s (1 k-point for the optics, 12 empty bands) and 2.2 min (20 empty bands) on 4 vCPUs (AMD EPYC).", "Together these used 20 vCPU-minutes."]}}